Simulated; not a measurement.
{"material": "amorphous Ge₂Nd₂O₇ on 4H-SiC", "family": "amorphous insulators on GaN and silicon carbide", "design": {"channel": "4H-SiC", "host": "Ge", "guest": "Nd", "share": 0.5, "nitrogen": 0}, "what": "one cell of amorphous Ge₂Nd₂O₇", "formula": "Nd18Ge18O63", "method": "Quenched from the melt with the learned potential PET-MAD, which also gave the vibrations, and relaxed with its cell in r²SCAN (our DFT code). The gap with vibrations is from one snapshot, so its difference from the gap at rest is noisy. A gap is at Γ. It passes over one filled level for every 20 anions, and up to as many empty ones that are spread over fewer than ten atoms. The optical permittivity is from r²SCAN in VASP.", "check_against_measurements": {"summary": "Barriers for holes were compared with 18 photoemission values from three groups, mostly of simple oxides on GaN. A change of insulator within one group's values was 0.63 eV off, against 1.03 eV for predicting no change, but among the metal oxides alone it was hardly better than predicting no change. Barriers for electrons failed the same check (1.6 eV off, no better than no change), and oxynitrides, the interface's own dipole and the other properties are unchecked.", "properties": {"barrier for holes": {"bar": "missed, with an error in a change of 0.63 eV, where 0.5 was allowed and predicting no change gives 1.03", "least_change_taken_as_resolved": "0.65 eV"}}, "failed": {"barrier for electrons": "an error in a change of 1.63 eV, against a bar of 0.50 and 1.60 for predicting no change"}}, "known_limit": "Against 12 measured cases on GaN and SiC, ten of this method's conduction edges were within about 0.8 eV, as often high as low. MgO's was about 3 eV too low, and that of an oxide of Al and Ti 1.5 eV too high. So a change in the barrier for electrons between insulators was no better than predicting none. Where our DFT code holds a lanthanide's 4f shell in the core, it uses pslibrary's PAW files with an added f projector. That projector was set by agreement with VASP, so a repeat in VASP isn't wholly independent.", "caveats": ["The learned potential treated Nd as La. DFT has Nd with its 4f shell in the core, so the edges leave out any 4f levels.", "By our own rule, a cell is partly crystallised if its cations' strongest Bragg peak is over half a perfect crystal's. Glassy ones have 0.15 to 0.4 of it, and some lie between.", "The hybrid's gaps of these glasses can miss those of real films by about 2 eV either way. Silica's is 9.9 eV against a measured 8.9 (Afanas'ev and Stesmans, 2000), and MgO's barriers on GaN are 2.3 eV for holes and 0.1 for electrons, against a measured 1.2 and 2.8 (Supardan and colleagues, 2019)."], "quench_ps": 14.4, "partly_crystallised": false, "density_g_cm3": 5.948, "optical_permittivity_zz": 3.653, "gap_ev": {"r2scan": 3.607, "hse06": 4.661, "dielectric_dependent_pbe0": 5.633, "dielectric_dependent_pbe0_with_vibrations": 5.388}, "cations": {"Ge": {"anions_around": 4.556, "median_bond_angstrom": 1.798}, "Nd": {"anions_around": 7.5, "median_bond_angstrom": 2.481}}, "largest_force_left_ev_angstrom": 0.024, "structure_from_learned_potential": {"lattice_angstrom": [[11.278, 0.0, 0.0], [0.0, 11.278, 0.0], [0.0, 0.0, 11.278]], "sites_fractional": [["Nd", 0.6207, 0.3932, 0.3961], ["Nd", 0.5233, 0.5157, 0.0814], ["O", 0.7056, 0.5938, 0.0364], ["Ge", 0.896, 0.9809, 0.0344], ["Ge", 0.554, 0.8113, 0.6636], ["O", 0.1467, 0.0029, 0.7586], ["Nd", 0.9842, 0.3282, 0.4078], ["Ge", 0.1427, 0.6341, 0.3143], ["O", 0.4442, 0.389, 0.2471], ["O", 0.58, 0.6855, 0.753], ["Nd", 0.9932, 0.6106, 0.5563], ["O", 0.257, 0.1676, 0.228], ["O", 0.6383, 0.3319, 0.0422], ["Ge", 0.4318, 0.849, 0.1107], ["O", 0.6557, 0.7944, 0.5426], ["O", 0.1542, 0.1654, 0.0147], ["O", 0.792, 0.8798, 0.7055], ["Nd", 0.251, 0.1546, 0.4409], ["O", 0.8568, 0.7041, 0.8581], ["O", 0.3816, 0.0777, 0.6264], ["Ge", 0.6978, 0.0499, 0.4224], ["Nd", 0.8019, 0.251, 0.1493], ["O", 0.1457, 0.688, 0.9179], ["O", 0.4018, 0.31, 0.6197], ["O", 0.0066, 0.8675, 0.0139], ["O", 0.262, 0.8344, 0.047], ["O", 0.7418, 0.9587, 0.997], ["O", 0.8269, 0.9757, 0.4766], ["Ge", 0.1049, 0.1412, 0.1814], ["O", 0.5975, 0.8249, 0.1305], ["Nd", 0.5291, 0.7368, 0.3746], ["O", 0.4387, 0.7195, 0.0088], ["Ge", 0.2548, 0.3272, 0.6685], ["O", 0.5077, 0.4402, 0.8693], ["Ge", 0.6901, 0.9488, 0.1663], ["Nd", 0.4672, 0.5256, 0.6743], ["Nd", 0.4575, 0.1684, 0.1812], ["Nd", 0.8559, 0.5101, 0.8966], ["O", 0.9587, 0.523, 0.089], ["Ge", 0.169, 0.5769, 0.7925], ["O", 0.241, 0.4808, 0.6684], ["O", 0.1337, 0.6916, 0.6888], ["Nd", 0.2427, 0.8547, 0.6097], ["Nd", 0.0119, 0.9182, 0.376], ["Ge", 0.4997, 0.1642, 0.5672], ["Nd", 0.9998, 0.842, 0.7977], ["O", 0.6507, 0.4523, 0.5905], ["O", 0.2251, 0.3715, 0.4074], ["O", 0.9143, 0.0336, 0.8805], ["O", 0.5546, 0.9269, 0.7676], ["O", 0.0421, 0.3028, 0.1923], ["O", 0.2717, 0.5685, 0.2577], ["O", 0.8574, 0.212, 0.6765], ["O", 0.1766, 0.973, 0.4682], ["O", 0.1365, 0.252, 0.603], ["O", 0.8768, 0.4185, 0.5684], ["Nd", 0.0352, 0.1771, 0.7944], ["Ge", 0.5937, 0.3145, 0.8903], ["O", 0.1523, 0.7174, 0.4425], ["O", 0.4734, 0.2005, 0.4146], ["Nd", 0.7224, 0.067, 0.7567], ["O", 0.0233, 0.5382, 0.3502], ["O", 0.5595, 0.1688, 0.8546], ["O", 0.6242, 0.5771, 0.2777], ["O", 0.0458, 0.1378, 0.3389], ["O", 0.0402, 0.4918, 0.7956], ["O", 0.7437, 0.1891, 0.3724], ["O", 0.6578, 0.1015, 0.1561], ["O", 0.8426, 0.9056, 0.1847], ["O", 0.7284, 0.3563, 0.8083], ["O", 0.4386, 0.5257, 0.4471], ["O", 0.4368, 0.9918, 0.05], ["O", 0.944, 0.3167, 0.9685], ["O", 0.3304, 0.8421, 0.8139], ["O", 0.3245, 0.5931, 0.8387], ["O", 0.9754, 0.8243, 0.5825], ["O", 0.3909, 0.8212, 0.2553], ["Ge", 0.2514, 0.2826, 0.9767], ["Ge", 0.3008, 0.732, 0.918], ["O", 0.3963, 0.2648, 0.0126], ["O", 0.5979, 0.0323, 0.5412], ["O", 0.8454, 0.7207, 0.4355], ["O", 0.6389, 0.9424, 0.3225], ["Ge", 0.3397, 0.4537, 0.3478], ["O", 0.0748, 0.7367, 0.2124], ["Ge", 0.8135, 0.8333, 0.5538], ["Ge", 0.758, 0.3397, 0.6475], ["Nd", 0.3731, 0.0416, 0.8414], ["Ge", 0.124, 0.8466, 0.1121], ["O", 0.4327, 0.7667, 0.5748], ["O", 0.6334, 0.2307, 0.6226], ["O", 0.9492, 0.1042, 0.116], ["O", 0.8112, 0.4061, 0.2904], ["Ge", 0.0387, 0.3939, 0.0654], ["O", 0.245, 0.2625, 0.8176], ["O", 0.1269, 0.9738, 0.1982], ["Nd", 0.8279, 0.6082, 0.2329], ["Nd", 0.674, 0.7692, 0.9178], ["O", 0.1866, 0.4184, 0.0166]]}, "structure_after_r2scan": {"lattice_angstrom": [[10.936, -0.059, -0.051], [-0.059, 11.27, 0.114], [-0.051, 0.114, 11.127]], "sites_fractional": [["Nd", 0.6278, 0.3951, 0.4016], ["Nd", 0.522, 0.5086, 0.0842], ["O", 0.7077, 0.598, 0.0423], ["Ge", 0.8934, 0.9818, 0.0333], ["Ge", 0.5504, 0.8142, 0.6629], ["O", 0.1507, 0.0001, 0.7659], ["Nd", 0.9977, 0.3324, 0.4076], ["Ge", 0.1491, 0.6339, 0.3163], ["O", 0.4524, 0.3844, 0.2543], ["O", 0.5776, 0.6867, 0.7524], ["Nd", 0.9859, 0.6145, 0.5523], ["O", 0.2626, 0.1627, 0.2354], ["O", 0.6529, 0.3421, 0.0409], ["Ge", 0.4269, 0.8451, 0.1147], ["O", 0.653, 0.7992, 0.5384], ["O", 0.1663, 0.1664, 0.0146], ["O", 0.7963, 0.8911, 0.6989], ["Nd", 0.2491, 0.1468, 0.4467], ["O", 0.8478, 0.6992, 0.8463], ["O", 0.3751, 0.0825, 0.6317], ["Ge", 0.6869, 0.0566, 0.42], ["Nd", 0.8095, 0.2539, 0.1534], ["O", 0.1439, 0.6797, 0.9252], ["O", 0.4077, 0.314, 0.6177], ["O", 0.9991, 0.8627, 0.0116], ["O", 0.2624, 0.841, 0.036], ["O", 0.7369, 0.9485, 0.9922], ["O", 0.8237, 0.9804, 0.4609], ["Ge", 0.1083, 0.1406, 0.1811], ["O", 0.5962, 0.8189, 0.14], ["Nd", 0.5261, 0.7302, 0.3745], ["O", 0.4384, 0.7125, 0.013], ["Ge", 0.2556, 0.3271, 0.6654], ["O", 0.5084, 0.4434, 0.8683], ["Ge", 0.6835, 0.9521, 0.1632], ["Nd", 0.4662, 0.5288, 0.6735], ["Nd", 0.4649, 0.1644, 0.1927], ["Nd", 0.8476, 0.5091, 0.9058], ["O", 0.9621, 0.5233, 0.0886], ["Ge", 0.1614, 0.5714, 0.7962], ["O", 0.235, 0.4795, 0.6648], ["O", 0.118, 0.6905, 0.6961], ["Nd", 0.2351, 0.8441, 0.6071], ["Nd", 0.0081, 0.9205, 0.3674], ["Ge", 0.498, 0.1694, 0.5724], ["Nd", 0.9905, 0.8432, 0.7952], ["O", 0.6549, 0.4602, 0.5948], ["O", 0.223, 0.3654, 0.4096], ["O", 0.9104, 0.0347, 0.8768], ["O", 0.5532, 0.9265, 0.7701], ["O", 0.0493, 0.3036, 0.1923], ["O", 0.2729, 0.5611, 0.2531], ["O", 0.8635, 0.2147, 0.6835], ["O", 0.1837, 0.9634, 0.4581], ["O", 0.1345, 0.2456, 0.6039], ["O", 0.8839, 0.4194, 0.562], ["Nd", 0.0381, 0.1789, 0.8003], ["Ge", 0.5922, 0.315, 0.8929], ["O", 0.1635, 0.7039, 0.4518], ["O", 0.4677, 0.1949, 0.4154], ["Nd", 0.7206, 0.0706, 0.7588], ["O", 0.0234, 0.5395, 0.3535], ["O", 0.5544, 0.1715, 0.8514], ["O", 0.6233, 0.5765, 0.2805], ["O", 0.0425, 0.1357, 0.3392], ["O", 0.0322, 0.4817, 0.8022], ["O", 0.7292, 0.1967, 0.3637], ["O", 0.6662, 0.106, 0.1389], ["O", 0.8408, 0.9131, 0.1898], ["O", 0.7319, 0.3586, 0.8099], ["O", 0.4382, 0.5271, 0.4503], ["O", 0.4408, 0.9918, 0.0593], ["O", 0.9444, 0.3162, 0.9698], ["O", 0.3328, 0.8334, 0.8055], ["O", 0.3233, 0.5901, 0.8335], ["O", 0.98, 0.8304, 0.5759], ["O", 0.3762, 0.8064, 0.2566], ["Ge", 0.2654, 0.2862, 0.9766], ["Ge", 0.3016, 0.7257, 0.9153], ["O", 0.4126, 0.2813, 0.0273], ["O", 0.5987, 0.0359, 0.5506], ["O", 0.8457, 0.7274, 0.4281], ["O", 0.6132, 0.9602, 0.3162], ["Ge", 0.3421, 0.4488, 0.3499], ["O", 0.075, 0.7398, 0.2181], ["Ge", 0.8133, 0.8413, 0.5475], ["Ge", 0.7646, 0.3441, 0.6501], ["Nd", 0.3622, 0.0317, 0.8407], ["Ge", 0.1241, 0.846, 0.1089], ["O", 0.427, 0.7656, 0.5704], ["O", 0.6411, 0.2359, 0.6143], ["O", 0.9517, 0.1074, 0.1088], ["O", 0.8148, 0.4073, 0.2927], ["Ge", 0.045, 0.3965, 0.0624], ["O", 0.255, 0.2602, 0.8176], ["O", 0.1263, 0.9733, 0.1931], ["Nd", 0.8293, 0.605, 0.2334], ["Nd", 0.6678, 0.7644, 0.9213], ["O", 0.1963, 0.421, 0.0115]]}, "run_times": ["r²SCAN and HSE06 on the channel's crystal in our DFT code (8 atoms): 8 s on 16 vCPUs (Intel Xeon).", "melt, quench and vibrations of the glass with PET-MAD, 6 runs (99 atoms): 1,148 to 1,833 s each on 4 vCPUs (AMD EPYC, Intel Xeon).", "r²SCAN relaxation of the glass in our DFT code, 6 runs (99 atoms): 255 to 538 s each on 16 vCPUs (AMD EPYC).", "levels of the glass in our DFT code, once with HSE06 and twice with dielectric-dependent PBE0, 6 runs (99 atoms): 263 to 742 s each on 16 vCPUs (AMD EPYC, Intel Xeon).", "melt and quench of the insulator on the channel with PET-MAD, 10 runs (279 atoms): 1,009 to 1,935 s each on 16 vCPUs (AMD EPYC).", "r²SCAN relaxation of the stack in our DFT code, 10 runs (375 atoms): 256 to 653 s each on 16 vCPUs (AMD EPYC, Intel Xeon)."]}